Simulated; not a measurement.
{"formula": "Mg2Ag2Ga", "space_group": "C2/m", "property": "orbital make-up of the electronic states", "method": {"name": "r²SCAN, with Löwdin's projections of the states", "program": "our DFT code", "known_error": "In our tests on 61 crystals, our DFT code and VASP agreed within 0.05 eV on a centre and 1 point on a share nine times in ten, but another choice of orbitals often changes a share by 10 to 60% of itself, and typically moves a centre by 0.1 eV, or by 0.3 for an early metal's d and 0.7 for a metal's p."}, "notes": ["Our DFT code projects the states on free atoms' orbitals, made orthogonal by Löwdin's method, and our own script averages over energy, so counts and shares are approximate.", "A shell's centre is the mean energy of the middle 80% of its filled states, over all its element's atoms, and its marks are the means around their 10% and 90% points. Its count includes its share of the bonds, so a formally empty shell has one too.", "Energies are from the Fermi level, and states are counted down to −12 eV, or −17 for Ga 4s and Ga 4p. A shell may have gaps between its marks, so its centre is a mean and needn't be a level. Weight in a distant band can pull a mark far out, and the centre too.", "Densities of states are of both spins, and are converged to about 5%, except beside narrow peaks and in dips. Those at the Fermi level are averaged over about 0.1 eV, so beside a steep edge they take in its tail."], "caution": "Some of these results are doubtful; see the notes after them.", "structure": {"cell": {"a": 10.746, "b": 3.049, "c": 11.806, "beta": 110.33}, "sites": [["Mg", "4i", 0.0459, 0, 0.1861], ["Mg", "4i", 0.1981, 0, 0.5976], ["Ag", "4i", 0.3609, 0, 0.9816], ["Ag", "4i", 0.4672, 0, 0.6078], ["Ga", "4i", 0.3164, 0, 0.196]], "relaxed_in": "r²SCAN", "starting_structure": "a calculated one from the Alexandria database"}, "values": {"filled_shells": {"Ag 4d": {"electrons_per_atom": 9.8, "centre_eV": -5.42, "lower_mark_eV": -6.2, "upper_mark_eV": -4.4}, "Ga 4s": {"electrons_per_atom": 1.5, "centre_eV": -6.37, "lower_mark_eV": -9.1, "upper_mark_eV": -1.9}, "Ga 4p": {"electrons_per_atom": 3.0, "centre_eV": -3.05, "lower_mark_eV": -6.7, "upper_mark_eV": -0.5}}, "states_at_the_fermi_level_per_eV_per_atom": 0.28, "mean_states_per_eV_per_atom_in_ranges_from_the_fermi_level": {"−1.5 to 0 eV": 0.31, "−0.3 to 0 eV": 0.27, "0 to 0.3 eV": 0.3, "0 to 1.5 eV": 0.27}, "shares_at_the_fermi_level_percent": {"Ga 4p": 38, "Ag 4d": 6, "Ga 4s": 5, "the rest": 51}, "states_at_the_fermi_level_per_eV_per_atom_of_its_element": {"Ag 4d": 0.042, "Ga 4s": 0.066, "Ga 4p": 0.54}}, "ground_state": {"method": "r²SCAN", "program": "our DFT code", "energy_above_hull_meV_per_atom": 30, "magnetic_order": "none"}, "notes_on_the_results": {"notes": ["Within 1.5 eV of the Fermi level the density of states, per eV and atom and averaged over about 0.1 eV, is highest (0.35) at −1.45 eV. Within 1.5 eV of the Fermi level it is lowest (0.23) at +0.55 eV.", "The rest of the states lies in shells that aren't named, such as most elements' outer s, or in no orbital, as between the atoms. At the Fermi level it is so large that the named shells are a poor description. Most metals' empty p shells aren't projected on, so their neighbours' counts and shares take in part of that weight."]}, "run_times": {"this_property": ["Our DFT code, r²SCAN single point with density of states (10 atoms, 12×12×12 k-mesh, 23×23×23 k-mesh for the density of states): 2.9 min on 16 vCPUs (AMD EPYC)."]}}